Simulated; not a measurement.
{"property": "core-level binding energies and their shifts (XPS)", "molecule": "HNCO", "molecule_name": "isocyanic acid", "structure_from": "One conformer of a single free molecule, which r²SCAN+rVV10 in our DFT code relaxed from the learned potential OrbMol's. Some such vapours are largely dimers, and some of these compounds may never have been made.", "definition": "A binding energy is the energy that takes one electron out of that atom's core shell, with the other electrons relaxed and the nuclei held, as in the main line of an X-ray photoelectron spectrum (XPS). It counts from the vacuum level. A shift is this line less the other, so that a positive one is a higher binding energy. Its initial-state part is the change in the depth of the shell's Kohn–Sham level without a hole, and its final-state part is the rest, which is negative where the hole is better screened. Satellites, multiplets and vibrations are left out.", "method": "Plane-wave PAW DFT in VASP 6.6.1, in r²SCAN, HSE06, RPBE and PBEsol, all on that one structure, with a cutoff of 450 eV, real-space projectors, Gaussian smearing of 0.05 eV and a cube 14 Å wide, with the Coulomb kernel cut off. The PAW files are N_GW, C, O and H. Each energy is the difference of two self-consistent total energies, with and without the hole (ΔSCF). The hole is spherical and has no spin, and the rest of the core is frozen. The runs have no spin. The electron leaves the molecule. With a hole the bands' fillings are held, with few or no empty bands, so VASP's warnings of too few bands and of their order are expected. The energy is minimised until a step gains under 3 meV, or for at most 40 steps (twice, if those still gain over 30), in PBEsol from the ground state's orbitals, and then in each other functional from the last one's. That aims at the state which grows out of the ground state, though where the hole pulls an empty level down, electrons can drift into it. Charges are Bader's, from critic2, and count the hole's own. They're only a rough guide to a shift, since a hole makes its atom's basin swell, and the border between two atoms of one element moves easily.", "scale": "The calculation gives only differences, so each functional is made to match one measured line of each element, which no shift depends on: N 1s at 405.52 eV in NH3 gas (as given by Jana and Herbert, 2023); C 1s at 290.84 eV in CH4 gas (as given by Wang and Chong, 2025); O 1s at 539.9 eV in H2O gas (as given by Ozaki et al., 2016).", "known_errors": "Our lab check was on free molecules. r²SCAN missed 90 measured shifts between two gases or two atoms of one by 0.14 eV on average, or 7% of their mean size (HSE06 by 0.16 eV, RPBE by 0.21 eV and PBEsol by 0.17 eV), and by 0.8 at most, and had the right sign in 86 of the 86 of 0.2 eV or more. That met our own marks. On the molecules by which we chose the PAW files, r²SCAN's shifts differed on average from those of all-electron PySCF, whose whole core relaxes, by 0.04 eV for N (1%; 8 molecules; 0.02 eV in the final-state part alone), 0.05 eV for C (1%; 10 molecules; 0.03 eV in the final-state part alone) and 0.03 eV for O (2%; 8 molecules; 0.05 eV in the final-state part alone). A line also depends on its structure: bonds 0.02 Å shorter moved one molecule's Hf 4f by 0.22 eV.", "second_code": "PySCF repeated the shifts on the same structures, also with a spherical hole that has no spin, but always in the line's own shell, and with the whole core relaxed. Its r²SCAN has all electrons, scalar relativity (X2C), and Dyall's triple-zeta basis, with its core functions on the hole's atom. That missed 84 of our check's measured shifts by 0.14 eV on average, or 7%, where VASP's r²SCAN missed them by 0.13. Its CCSD(T) correlates the valence of a Hartree–Fock state, in which our own script holds the hole as a fixed potential. It has no relativity, and def2-TZVP, which is uncontracted on the hole's atom. That missed 59 of our check's measured shifts by 0.07 eV on average, or 3%, where VASP's r²SCAN missed them by 0.10.", "lines": [{"line": "N 1s", "atom": "N1", "which_is": "N bonded to H and C", "atoms_like_it_with_itself": 1, "bond_lengths_ang": {"H": [1.01], "C": [1.21]}, "binding_energy_eV": {"r²SCAN": 406.45, "HSE06": 406.45, "RPBE": 406.3, "PBEsol": 406.46}, "shifts": [{"from": "free NH3's N bonded to 3 H", "eV": {"r²SCAN": 0.93, "HSE06": 0.93, "RPBE": 0.78, "PBEsol": 0.94}, "initial-state_part_in_r²SCAN_eV": 1.42, "final-state_part_in_r²SCAN_eV": -0.49}], "that_shift_in_PySCF": {"eV": {"r²SCAN": 0.89, "CCSD(T)": 0.82}}, "in_r²SCAN": {"bader_charge_without_and_with_the_hole_e": [-1.32, -1.16]}}, {"line": "C 1s", "atom": "C2", "which_is": "C bonded to O and N", "atoms_like_it_with_itself": 1, "bond_lengths_ang": {"O": [1.16], "N": [1.21]}, "binding_energy_eV": {"r²SCAN": 295.87, "HSE06": 296.12, "RPBE": 295.47, "PBEsol": 295.66}, "shifts": [{"from": "free CH4's C bonded to 4 H", "eV": {"r²SCAN": 5.02, "HSE06": 5.28, "RPBE": 4.63, "PBEsol": 4.82}, "initial-state_part_in_r²SCAN_eV": 4.49, "final-state_part_in_r²SCAN_eV": 0.53}], "that_shift_in_PySCF": {"eV": {"r²SCAN": 4.98, "CCSD(T)": 5.1}}, "in_r²SCAN": {"bader_charge_without_and_with_the_hole_e": [1.97, 0.58]}}, {"line": "O 1s", "atom": "O3", "which_is": "O bonded to C", "atoms_like_it_with_itself": 1, "bond_lengths_ang": {"C": [1.16]}, "binding_energy_eV": {"r²SCAN": 540.33, "HSE06": 540.29, "RPBE": 540.18, "PBEsol": 540.33}, "shifts": [{"from": "free H2O's O bonded to 2 H", "eV": {"r²SCAN": 0.43, "HSE06": 0.39, "RPBE": 0.28, "PBEsol": 0.43}, "initial-state_part_in_r²SCAN_eV": 1.49, "final-state_part_in_r²SCAN_eV": -1.06}], "that_shift_in_PySCF": {"eV": {"r²SCAN": 0.4, "CCSD(T)": 0.32}}, "in_r²SCAN": {"bader_charge_without_and_with_the_hole_e": [-1.14, -0.59]}}], "agreement_of_the_functionals": {"shifts_whose_sign_they_agree_on": 3, "shifts_whose_sign_they_disagree_on": 0, "their_mean_span": "0.32 eV, or 15% of the shifts' mean size"}, "structure": {"about": "In Å. The atoms with lines are numbered.", "atoms": ["N1 0.00 0.00 0.00", "C2 1.11 -0.32 0.37", "O3 2.22 -0.48 0.68", "H -0.81 -0.59 0.08"]}, "run_times": ["a molecule's ground state and core hole in PySCF, in r²SCAN, 3 runs (4 atoms): 37 to 50 s each on 16 vCPUs (AMD EPYC, Intel Xeon).", "a molecule's ground state and core hole in PySCF, in CCSD(T), 3 runs (4 atoms): 18 to 28 s each on 16 vCPUs (AMD EPYC, Intel Xeon)."]}